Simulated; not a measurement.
{"formula": "MgCrO(PO4)", "space_group": "C2/c", "property": "relaxed structure and formation energy", "method": {"name": "r²SCAN+U (U = 1 eV on Cr)", "program": "dft", "known_error": "On oxides and halides with a U in our tests, it missed measured formation enthalpies by 0.03 eV per atom and volumes by 1% on average. Its competing phases and elements may have used any of our builds. Put on one zero, their energies agreed within 0.13 meV per atom in nine of ten, but about one magnetic run in fifty ended in another state."}, "notes": ["A learned potential took the relaxation's first steps, and DFT finished it. No distortion of lower symmetry was looked for, except any that an order of spins or orbitals brings, so the crystal may be unstable against one.", "The hull is built from a list of measured and predicted phases of these elements, in the same method. Most of those were relaxed by a learned potential and then loosely by DFT, which in a few left the potential's cell as it was.", "The energies of the metals with a U, and of O₂, F₂ and Cl₂, each have a shift that is fitted to measured formation enthalpies.", "A label such as O1 counts that element's sites, in the structure's order.", "The formation energy is relative to hcp Mg, Cr's fitted energy, black P (measured enthalpies usually start from red P or else from white P, which lies higher) and O₂'s fitted energy.", "Its gap is called direct or indirect in the zone of the magnetic cell, which is twice as large as the crystal's primitive cell and folds its bands.", "In our tests on oxides, the gap in r²SCAN with a U missed measured ones by 0.5 eV on average, and was about as often too wide as too narrow.", "r²SCAN+U can choose the wrong magnetic order, or give one to a crystal that really has none."], "structure": {"cell": {"a": 7.168, "b": 8.06, "c": 6.961, "beta": 117.42}, "sites": [["Mg", "4e", 0, 0.3148, 0.25], ["Cr", "4a", 0, 0, 0], ["P", "4e", 0, 0.6454, 0.25], ["O", "4e", 0, 0.0828, 0.25], ["O", "8f", 0.0284, 0.248, 0.5817], ["O", "8f", 0.183, 0.4799, 0.8602]], "relaxed_in": "r²SCAN+U (U = 1 eV on Cr)", "before_relaxation": {"source": "a calculated one from the Alexandria database", "space_group": "C2/c", "cell": {"a": 7.285, "b": 8.178, "c": 7.057, "beta": 117.49}, "sites": [["Mg", "4e", 0, 0.3169, 0.25], ["Cr", "4a", 0, 0, 0], ["P", "4e", 0, 0.6455, 0.25], ["O", "4e", 0, 0.0867, 0.25], ["O", "8f", 0.0267, 0.2487, 0.5818], ["O", "8f", 0.182, 0.4796, 0.8583]]}}, "values": {"formation_energy_eV_per_atom": -2.609, "energy_above_hull_meV_per_atom": 104, "band_gap_eV": 2.42, "gap_is_direct": false, "least_direct_gap_eV": 2.48, "density_g_per_cm3": 3.48, "volume_Å3_per_atom": 11.16, "magnetic_order": "antiferromagnetic", "kind_of_order_is_decided_in_this_method": true, "net_moment_μB_per_formula_unit": 0.0, "dimensions_of_bonding": 3, "is_polar": false, "nearest_neighbours_Å": {"P–O": 1.54, "Cr–O": 1.86, "Mg–O": 1.87}, "neighbours": {"Mg": "5 O (1 at 1.87, 2 at 2.03 and 2 at 2.29 Å)", "Cr": "6 O (2 at 1.86, 2 at 2.02 and 2 at 2.06 Å) [CrO₆ octahedron, uneven bonds, angles 82 to 98°]", "P": "4 O (2 at 1.54 and 2 at 1.55 Å)", "O1": "2 Cr at 1.86 Å and 1 Mg at 1.87 Å", "O2": "1 P at 1.54 Å, 1 Cr at 2.06 Å and 1 Mg at 2.29 Å", "O3": "1 P at 1.55 Å, 1 Cr at 2.02 Å and 1 Mg at 2.03 Å"}, "shortest_distances_of_other_pairs_Å": {"Mg–Cr": 3.08, "Cr–Cr": 3.48, "Mg–Mg": 3.82}, "lowest_mixture_of_other_formulas": [{"formula": "Mg2P2O7", "space_group": "P2_1/c", "share_of_atoms": 0.688, "formation_energy_eV_per_atom": -2.866, "structure_is_from": "the Materials Project"}, {"formula": "Cr2O3", "space_group": "R-3c", "share_of_atoms": 0.312, "formation_energy_eV_per_atom": -2.375, "structure_is_from": "the Materials Project"}], "energy_above_that_mixture_meV_per_atom": 104}, "notes_on_the_results": {"notes": ["Through its 5 O, Mg shares edges with 2 Cr and 1 P, and corners with 2 Cr and 2 P. Through its 6 O, Cr shares edges with 2 Mg, and corners with 2 Mg, 2 Cr (Cr–O–Cr 138°) and 4 P. Through its 4 O, P shares an edge with 1 Mg, and corners with 2 Mg and 4 Cr.", "Another structure of this formula, one from the Materials Project in space group C2/c too but with its atoms arranged differently, lies 7 meV per atom above the crystal.", "Occupations of the d shells' natural orbitals, out of 1 for each spin, with U = 1 eV on Cr: Cr, majority 0.98 × 2, 0.97, 0.32, 0.22 and minority 0.27, 0.18, 0.15, 0.10, 0.06."]}, "run_times": {"relaxation_and_ground_state": ["The learned potential PET-OMat, first guess at the structure, which DFT may not use (16 atoms): 9 s on 4 vCPUs (AMD EPYC).", "r²SCAN+U single point, 6 runs (16 atoms): from 8 s (63 k-points, light settings) to 17 s (63 k-points, spin-polarised) on 4 vCPUs (AMD EPYC), summing to 77 s.", "r²SCAN+U single point, 9 runs (spin-polarised): from 7 s (16 atoms, 63 k-points, light settings) to 18 s (32 atoms, 120 k-points) on 16 vCPUs (AMD EPYC), summing to 1.7 min.", "r²SCAN+U relaxation, 2 runs (spin-polarised, 6 steps): 11 s (16 atoms, 63 k-points) and 19 s (32 atoms, 32 k-points) on 16 vCPUs (AMD EPYC).", "r²SCAN+U single point with band energies, 3 runs (32 atoms, 120 k-points, spin-polarised): from 21 s (bands at 11 k-points) to 41 s (bands at 75 k-points) on 16 vCPUs (AMD EPYC), summing to 93 s.", "Together these used 65 vCPU-minutes."]}}